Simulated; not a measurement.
{"series": "The residual resistivity of amorphous Ir–Ta", "what_changes": "the share of Ta", "about": "These values are gathered from the members' own records, and the series may have further members that aren't given here. A pair of members is compared in the methods that have both. The methods disagree on it if two put it in opposite orders, each by more than any stated margin, and it's otherwise too close to tell if one is within that margin. Signs are counted likewise. A percentage is null where the mean size is within the margin. Agreement between methods doesn't show that they're right.", "quantities": [{"quantity": "the residual resistivity, in µΩ·cm", "methods_and_checks": ["The Kubo–Greenwood formula on plane-wave DFT in VASP, with our own extrapolation from an added scattering rate η to none, in three glasses of about 140 atoms that a learned potential quenched, with their atoms at rest after relaxations by a learned potential and then PBEsol. The cells' scatter leaves a value unsure by several per cent or more, in all the methods alike, so close members' order is unsure. We haven't tested the size of the glass's cell, or the speed of its quench. This method missed its lab check on glasses. r²SCAN (or PBEsol, for one with moments) was off by a factor of 1.5 on average, where our limit for passing is 1.35, against the measured resistivities of 14 amorphous alloys of transition metals with Si, Al or N. It was too low for 12 of them, and sevenfold too low for the richest in Si. It also put two of Ti with Si in the wrong order, among three pairs that differ only in composition. All were of two elements, only one had N, and none had Cu, Ru, Rh, Ir, B, C, O or two transition metals."], "members": [{"member": "35.0 at.% Ta", "r²SCAN": 197.0, "PBEsol": 187.0, "LDA": 182.0}, {"member": "50.0 at.% Ta", "r²SCAN": 185.0, "PBEsol": 171.0, "LDA": 165.0}, {"member": "65.0 at.% Ta", "note": "A relaxation stopped early, with forces of up to 0.16 eV/Å and pressures of up to 0.4 GPa.", "r²SCAN": 161.0, "PBEsol": 150.0, "LDA": 145.0}], "agreement": {"margin": 10.0, "all methods": {"on_each_member's_sign": {"agree": 3, "disagree": 0}, "on_each_pair's_order": {"agree": 3, "disagree": 0}}, "PBEsol against r²SCAN": {"on_each_member's_sign": {"agree": 3, "disagree": 0}, "on_each_pair's_order": {"agree": 3, "disagree": 0}, "mean_difference": -11.7, "mean_absolute_difference_as_percent_of_the_mean_size": 6.4, "mean_absolute_difference_in_changes_between_members_as_percent_of_their_mean_size": 11.1}, "LDA against r²SCAN": {"on_each_member's_sign": {"agree": 3, "disagree": 0}, "on_each_pair's_order": {"agree": 3, "disagree": 0}, "mean_difference": -17.0, "mean_absolute_difference_as_percent_of_the_mean_size": 9.4, "mean_absolute_difference_in_changes_between_members_as_percent_of_their_mean_size": 13.9}}}]}